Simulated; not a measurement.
{"formula": "Sc3IrGe2", "space_group": "Pnma", "property": "relaxed structure and formation energy", "method": {"name": "r²SCAN", "program": "dft", "known_error": "On alloys and other crystals with few anions or none in our tests, it missed measured formation enthalpies by 0.05 eV per atom and volumes by 1.5% on average. Its competing phases and elements may have used any of our builds. Put on one zero, their energies agreed within 0.13 meV per atom in nine of ten, but about one magnetic run in fifty ended in another state."}, "notes": ["The values with spin–orbit coupling rest on a further run, with no atom moved. All the others leave it out.", "The hull is built from a list of measured and predicted phases of these elements, in the same method. Most of those were relaxed by a learned potential and then loosely by DFT, which in a few left the potential's cell as it was.", "In our tests the cohesive energies of 22 transition metals missed by 0.4 eV per atom on average, and a compound carries its elements' errors in proportion.", "The states at the Fermi level are averaged over about 0.1 eV.", "A label such as Sc1 counts that element's sites, in the structure's order.", "The formation energy is relative to hcp Sc (ferromagnetic in r²SCAN, unlike the real metal; the moments lower that metal by about 40 meV per Sc atom), fcc Ir and diamond Ge.", "Our list of phases has no other structure of this formula, so none was compared."], "values": {"formation_energy_eV_per_atom": -0.92, "energy_above_hull_meV_per_atom": 67, "cohesive_energy_eV_per_atom": 5.41, "band_gap_eV": 0.0, "states_at_fermi_level_per_eV_per_atom": 0.37, "unenhanced_sommerfeld_coefficient_mJ_per_K2_per_mol_of_atoms": 0.86, "density_g_per_cm3": 6.75, "volume_Å3_per_atom": 19.37, "magnetic_order": "none", "formation_energy_with_spin_orbit_eV_per_atom": -0.916, "band_gap_with_spin_orbit_eV": 0.0, "states_at_fermi_level_with_spin_orbit_per_eV_per_atom": 0.37, "dimensions_of_bonding": 3, "is_polar": false, "nearest_neighbours_Å": {"Ir–Ge": 2.53, "Sc–Ir": 2.65}, "neighbours": {"Sc1": "1 Ir at 2.65 Å, 5 Ge (2 at 2.79, 2 at 2.87 and 1 at 2.94 Å) and 5 Sc (1 at 3.55, 2 at 3.56 and 2 at 3.58 Å)", "Sc2": "2 Ir at 2.71 Å, 5 Ge at 2.81 to 3.12 Å and 5 Sc (1 at 3.04, 2 at 3.39 and 2 at 3.58 Å)", "Sc3": "3 Ir (2 at 2.78 and 1 at 2.90 Å), 5 Ge (2 at 2.81, 1 at 2.90 and 2 at 2.97 Å) and 4 Sc (1 at 3.04, 2 at 3.39 and 1 at 3.55 Å)", "Ir": "3 Ge (1 at 2.53 and 2 at 2.58 Å) and 6 Sc at 2.65 to 2.90 Å", "Ge1": "2 Ir at 2.58 Å and 7 Sc at 2.81 to 2.98 Å", "Ge2": "1 Ir at 2.53 Å and 8 Sc at 2.79 to 3.12 Å"}, "shortest_distances_of_other_pairs_Å": {"Ge–Ge": 3.73}, "lowest_mixture_of_other_formulas": [{"formula": "Sc5Ge4", "space_group": "Pnma", "share_of_atoms": 0.6, "formation_energy_eV_per_atom": -0.927, "structure_is_from": "the Materials Project"}, {"formula": "ScIr", "space_group": "Pm-3m", "share_of_atoms": 0.2, "formation_energy_eV_per_atom": -1.122, "structure_is_from": "the Materials Project"}, {"formula": "ScIrGe", "space_group": "Pnma", "share_of_atoms": 0.2, "formation_energy_eV_per_atom": -1.035, "structure_is_from": "the Materials Project"}], "energy_above_that_mixture_meV_per_atom": 67}, "structure": {"cell": {"a": 11.034, "b": 4.131, "c": 10.202}, "sites": [["Sc", "4c", 0.0524, 0.25, 0.1302], ["Sc", "4c", 0.2338, 0.25, 0.7999], ["Sc", "4c", 0.368, 0.25, 0.0604], ["Ir", "4c", 0.1248, 0.25, 0.3783], ["Ge", "4c", 0.003, 0.25, 0.6839], ["Ge", "4c", 0.3195, 0.25, 0.5089]], "relaxed_in": "r²SCAN", "before_relaxation": {"source": "a calculated one from the Alexandria database", "space_group": "Pnma", "cell": {"a": 11.014, "b": 4.229, "c": 9.934}, "sites": [["Sc", "4c", 0.0491, 0.25, 0.1358], ["Sc", "4c", 0.2335, 0.25, 0.8071], ["Sc", "4c", 0.3541, 0.25, 0.0763], ["Ir", "4c", 0.1221, 0.25, 0.3907], ["Ge", "4c", 0.0028, 0.25, 0.6692], ["Ge", "4c", 0.3251, 0.25, 0.5145]]}}, "notes_on_the_results": {"notes": ["DFT reaches this structure both by itself and after a learned potential has taken the relaxation's first steps. No distortion of lower symmetry was looked for, except any that an order of spins or orbitals brings, so the crystal may be unstable against one.", "No lower state came from starting with parallel spins."]}, "run_times": {"relaxation_and_ground_state": ["The learned potential PET-MAD, first guess at the structure, which DFT may not use (24 atoms): 20 s on 4 vCPUs (AMD EPYC).", "r²SCAN single point, 2 runs (24 atoms, 20 k-points, spin-polarised): 35 to 50 s each on 4 vCPUs (Intel Xeon).", "r²SCAN single point, 4 runs (24 atoms): from 17 s (84 k-points, light settings) to 30 s (216 k-points) on 16 vCPUs (Intel Xeon), summing to 98 s.", "r²SCAN relaxation, 2 runs (24 atoms): 21 s (32 k-points, 6 steps) and 3.2 min (84 k-points, 7 steps) on 16 vCPUs (Intel Xeon).", "r²SCAN single point with band energies (24 atoms, 96 k-points, bands at 116 k-points): 55 s on 16 vCPUs (Intel Xeon).", "r²SCAN single point with density of states (24 atoms, 63 k-points, 504-point k-mesh for the density of states): 37 s on 16 vCPUs (Intel Xeon).", "r²SCAN+SOC single point with density of states (24 atoms, 63 k-points, 504-point k-mesh for the density of states): 1.9 min on 16 vCPUs (Intel Xeon).", "Together these used 2.4 vCPU-hours."]}}